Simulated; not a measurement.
{"formula": "Ag2MnSbS4", "space_group": "Pmn2_1", "property": "plasma frequency and Fermi velocity", "method": {"name": "r²SCAN", "program": "The DFT code and BoltzTraP2 26.3.1", "known_error": "In our tests on 28 metals, its plasma frequencies missed the measured ones by 13% in the median and were mostly too high, most of all in the magnets Fe and FeSn, at 1.7 and 2.6 times the measured."}, "notes": ["BoltzTraP2 interpolated the bands from 630 irreducible k-points. The sums over the Fermi surface are at 300 K, without spin–orbit coupling. The plasma frequency is Drude's, unscreened. All electrons are taken to have one mean free path λ, which isn't calculated. Correlations that make electrons heavier are left out.", "These are the figures of the magnetic order that is given, and can change much with that order.", "The remaining notes are on the crystal's structure and ground state.", "r²SCAN can give a metal moments that are too large, or that the real one lacks, and can choose the wrong order."], "caution": "Some of these results are doubtful; see the notes after them.", "values": {"plasma_frequency_eV": 0.39, "rms_fermi_velocity_1e5_m_per_s": 1.67, "resistivity_times_mean_free_path_1e-16_ohm_m2": 603, "lowest_plasma_frequency_eV": 0.21, "highest_plasma_frequency_eV": 0.6, "resistivity_times_mean_free_path_along_best_axis_1e-16_ohm_m2": 286, "resistivity_times_mean_free_path_along_worst_axis_1e-16_ohm_m2": null, "spin_polarisation_of_current_percent": 98}, "structure": {"cell": {"a": 8.427, "b": 6.883, "c": 6.562}, "sites": [["Ag", "4b", 0.248, 0.1822, 0], ["Mn", "2a", 0, 0.3381, 0.4958], ["Sb", "2a", 0, 0.6991, 0.0091], ["S", "2a", 0, 0.3619, 0.1301], ["S", "2a", 0, 0.6568, 0.636], ["S", "4b", 0.2224, 0.1718, 0.614]], "relaxed_in": "r²SCAN", "starting_structure": "a calculated one from the Alexandria database"}, "ground_state": {"method": "r²SCAN", "program": "dft", "energy_above_hull_meV_per_atom": 83, "magnetic_order": "ferromagnetic"}, "notes_on_the_results": {"notes": ["The plasma frequency is 0.60 eV along a, 0.22 along c and 0.21 along b, with a root mean square of 0.39.", "The resistivity times λ is 286 × 10⁻¹⁶ Ω m² along a, 1300 along c and 1400 along b, with a harmonic mean of 603. A product of over 999 isn't given as a value, since it is only rough, and the k-mesh's noise can make it far too low.", "The mean plasma frequency is 0.39 eV for the majority spin and 0.04 eV for the minority spin, which add in squares. In these sums the two spins have 0.05 and 0.00 states per eV and atom. With one relaxation time, the current's spin polarisation is 98%, in favour of the majority spin.", "In this method it has few carriers, whose number rests on a slight overlap of the bands, so these figures are only rough.", "The remaining notes are on the crystal's structure and ground state.", "The ground state's bands, in r²SCAN, touch or overlap only slightly, and that functional can close a real gap."]}, "run_times": {"this_property": ["r²SCAN single point with band energies, 8 runs (16 atoms, 240 k-points, spin-polarised): from 75 s (bands at 108 k-points) to 2.4 min (bands at 320 k-points) on 16 vCPUs (AMD EPYC), summing to 13 min.", "BoltzTraP2, band interpolation and Boltzmann transport, 4 runs (16 atoms, 9 bands): from 2 s (250 irreducible k-points) to 4 s (630 irreducible k-points) on 4 vCPUs (Intel Xeon), summing to 12 s.", "Together these used 3.6 vCPU-hours."]}}